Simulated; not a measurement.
{"formula": "SrMnP2O7", "space_group": "P2_1/c", "property": "electric field gradients and quadrupole couplings", "method": {"name": "r²SCAN+U (U = 1.7 eV on Mn)", "program": "dft", "known_error": "In our tests on 74 crystals, none a known magnet or with a U, 83 quadrupole couplings lay typically 10% from the measured ones, but small ones can be far off, and in four salts with nearly degenerate d orbitals Fe's Mössbauer splittings were mostly 1.6 to 3 times too large."}, "notes": ["The gradients are for atoms at rest. Vzz is the tensor's principal value of largest size. A coupling is the size of eQVzz/h, for the isotope's tabulated quadrupole moment Q (Stone, IAEA, INDC(NDS)-0833, 2021). A site's number counts its element's sites in the structure's order.", "The gradients are those of the magnetic state, whose order, uneven filling of the orbitals or slight distortion can give a site a gradient or an asymmetry that the structure's symmetry forbids. Where it makes a site's atoms differ, the largest is given. An NQR line leaves out the hyperfine field of that order, which would split it.", "The remaining notes are on the crystal's structure and ground state.", "In our tests on oxides of divalent Mn or Ni, the gap in r²SCAN with a U was mostly too narrow, by up to 1.8 eV.", "r²SCAN+U can choose the wrong magnetic order, or give one to a crystal that really has none."], "values": {"sites": {"Sr": {"Vzz_1e21_V_per_m2": 2.34, "asymmetry": 0.45, "isotope": "87Sr", "quadrupole_coupling_size_MHz": 17.3, "highest_NQR_line_MHz": 2.83}, "Mn": {"Vzz_1e21_V_per_m2": 6.36, "asymmetry": 0.35, "Vzz_axis": "at 78° to its shortest bond (to O)", "isotope": "55Mn", "quadrupole_coupling_size_MHz": 50.8, "highest_NQR_line_MHz": 14.9}, "P1": {"Vzz_1e21_V_per_m2": 5.02, "asymmetry": 0.29}, "P2": {"Vzz_1e21_V_per_m2": 5.07, "asymmetry": 0.26}, "O1": {"Vzz_1e21_V_per_m2": 8.84, "asymmetry": 0.42, "isotope": "17O", "quadrupole_coupling_size_MHz": 5.47, "highest_NQR_line_MHz": 1.59}, "O2": {"Vzz_1e21_V_per_m2": 8.25, "asymmetry": 0.28, "isotope": "17O", "quadrupole_coupling_size_MHz": 5.1, "highest_NQR_line_MHz": 1.51}, "O3": {"Vzz_1e21_V_per_m2": 12.9, "asymmetry": 0.52, "isotope": "17O", "quadrupole_coupling_size_MHz": 7.96, "highest_NQR_line_MHz": 2.28}, "O4": {"Vzz_1e21_V_per_m2": 7.72, "asymmetry": 0.08, "isotope": "17O", "quadrupole_coupling_size_MHz": 4.78, "highest_NQR_line_MHz": 1.43}, "O5": {"Vzz_1e21_V_per_m2": 7.84, "asymmetry": 0.25, "isotope": "17O", "quadrupole_coupling_size_MHz": 4.85, "highest_NQR_line_MHz": 1.44}, "O6": {"Vzz_1e21_V_per_m2": 8.8, "asymmetry": 0.3, "isotope": "17O", "quadrupole_coupling_size_MHz": 5.45, "highest_NQR_line_MHz": 1.61}, "O7": {"Vzz_1e21_V_per_m2": 8.35, "asymmetry": 0.35, "isotope": "17O", "quadrupole_coupling_size_MHz": 5.17, "highest_NQR_line_MHz": 1.51}}}, "structure": {"cell": {"a": 5.389, "b": 8.413, "c": 13.901, "beta": 113.06}, "sites": [["Sr", "4e", 0.0607, 0.1666, 0.2747], ["Mn", "4e", 0.4252, 0.1474, 0.6019], ["P", "4e", 0.212, 0.7065, 0.022], ["P", "4e", 0.4127, 0.5336, 0.6686], ["O", "4e", 0.0527, 0.1701, 0.4672], ["O", "4e", 0.201, 0.6963, 0.9111], ["O", "4e", 0.2881, 0.6108, 0.5537], ["O", "4e", 0.2851, 0.0592, 0.7868], ["O", "4e", 0.2792, 0.6147, 0.7346], ["O", "4e", 0.3295, 0.1395, 0.1539], ["O", "4e", 0.4442, 0.6059, 0.097]], "relaxed_in": "r²SCAN+U (U = 1.7 eV on Mn)", "starting_structure": "a calculated one from the Materials Project"}, "ground_state": {"method": "r²SCAN+U", "program": "dft", "energy_above_hull_meV_per_atom": 0, "magnetic_order": "antiferromagnetic"}, "notes_on_the_results": {"notes": ["By Löwdin's projections, Mn's d orbitals hold 5.20 electrons, and dxy + dx²−y² − (dxz + dyz)/2 − dz² is +0.04, with z along the axis of Vzz. These counts move charge from anions to cations, so they compare only between sites with like neighbours, and to about 0.03 electron. A positive imbalance makes Vzz more positive, but uneven p orbitals, which aren't counted, often outweigh it."]}, "run_times": {"this_property": ["r²SCAN+U single point with electric field gradients (88 atoms, 36 k-points, spin-polarised): 1.8 min on 16 vCPUs (AMD EPYC).", "r²SCAN+U single point (88 atoms, 36 k-points, spin-polarised): 2.7 min on 16 vCPUs (AMD EPYC).", "Together these used 72 vCPU-minutes."]}}